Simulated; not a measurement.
{"formula": "C4H16Br3CeO4", "space_group": "P-1", "property": "Bader charges", "method": {"name": "r²SCAN+rVV10, with Bader's analysis of the density", "program": "our DFT code", "known_error": "In our tests on over 100 crystals, our DFT code's and VASP's mean charges of an element differed by 0.01 e in the median, and by about 0.3 e at most, in perchlorates, where our DFT code's match a calculation with all the electrons."}, "notes": ["Sites are numbered by element in the order of the structure's list, and are given only where an element's atoms differ by 0.05 e or more.", "A Bader charge is not an oxidation state: in a salt it's usually smaller, and in an alloy it also counts how the atoms share the space.", "Our own script averages the atoms' charges, and gives any maximum of the density on a bond between two like atoms of a non-metal or metalloid to those atoms.", "The remaining notes are on the crystal's structure and ground state.", "r²SCAN leaves the 4f electron of trivalent Ce at the Fermi level, which can make an insulator a metal. A partly filled 4f shell has several states in r²SCAN, and a calculation can end in one that is up to 0.1 eV per atom above the lowest.", "r²SCAN+rVV10 can choose the wrong magnetic order, or give one to a crystal that really has none."], "caution": "The crystal's structure or ground state is in some doubt; see the notes after the results.", "structure": {"cell": {"a": 8.306, "b": 8.719, "c": 10.424, "alpha": 112.4, "beta": 91.58, "gamma": 106.38}, "sites": [["Ce", "2i", 0.1647, 0.2759, 0.1803], ["H", "2i", 0.0083, 0.4118, 0.8763], ["H", "2i", 0.0191, -0.0249, 0.3576], ["H", "2i", 0.0141, 0.8303, 0.5221], ["H", "2i", 0.0817, 0.5391, 0.6646], ["H", "2i", 0.1292, 0.3468, 0.7394], ["H", "2i", 0.1587, 0.9811, 0.8072], ["H", "2i", 0.2164, 0.5509, 0.8863], ["H", "2i", 0.1912, 0.023, 0.6139], ["H", "2i", 0.2416, 0.733, 0.3689], ["H", "2i", 0.3466, 0.8388, 0.2633], ["H", "2i", 0.4017, 0.8811, 0.7153], ["H", "2i", 0.3545, 0.7687, 0.8279], ["H", "2i", 0.4068, 0.5878, 0.1386], ["H", "2i", 0.4695, 0.0369, 0.1188], ["H", "2i", 0.4942, 0.3469, 0.358], ["H", "2i", 0.4661, 0.7891, 0.3798], ["C", "2i", 0.0656, 0.9449, 0.6202], ["C", "2i", 0.1, 0.458, 0.816], ["C", "2i", 0.3468, 0.7462, 0.31], ["C", "2i", 0.456, 0.8457, 0.7923], ["O", "2i", 0.024, 0.5388, 0.7453], ["O", "2i", 0.0783, 0.8834, 0.7282], ["O", "2i", 0.3227, 0.5761, 0.2008], ["O", "2i", 0.4315, 0.2511, 0.2699], ["Br", "2i", 0.1268, 0.8829, 0.0548], ["Br", "2i", 0.2488, 0.4695, 0.4955], ["Br", "2i", 0.3588, 0.2502, 0.9382]], "relaxed_in": "r²SCAN+rVV10", "starting_structure": "a measured one from the Crystallography Open Database"}, "values": {"mean_charges_e": {"Ce": 2.16, "H": 0.19, "C": 0.44, "O": -1.2, "Br": -0.7}, "charges_of_unlike_sites_e": {"H1": 0.05, "H2": 0.03, "H3": 0.05, "H4": 0.61, "H5": 0.04, "H6": 0.6, "H7": 0.04, "H8": 0.03, "H9": 0.06, "H10": 0.05, "H11": 0.03, "H12": 0.04, "H13": 0.61, "H14": 0.07, "H15": 0.61, "H16": 0.03}, "mean_basin_volumes_Å3": {"Ce": 18.8, "H": 5.7, "C": 9.2, "O": 14.6, "Br": 37.4}}, "ground_state": {"method": "r²SCAN+rVV10", "program": "our DFT code", "energy_above_hull_meV_per_atom": 118, "magnetic_order": "ferromagnetic", "kind_of_order_is_decided_in_this_method": false}, "notes_on_the_results": {"notes": ["The basins leave out 4% of the cell, where the density is under 0.001 electrons per bohr³.", "The remaining notes are on the crystal's structure and ground state.", "The magnetic order is undecided, since the lowest states are too close to rank with confidence.", "Beside the open 4f shell of trivalent Ce, the gap in r²SCAN+rVV10 usually opens at the 4f levels, and one of this size was typically a third of HSE06's in our tests."]}, "run_times": {"this_property": ["Our DFT code, r²SCAN+rVV10 single point with Bader charges (56 atoms, 72 k-points, spin-polarised): 13 min on 16 vCPUs (Intel Xeon)."]}}